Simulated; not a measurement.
{"material": "amorphous SiO₂/largely crystalline HfO₂ with an oxide layer of 75% Ba and 25% Ge", "family": "dipole layers between amorphous silica and largely crystalline hafnia", "design": {"dopant": "Ba", "codopant": "Ge", "share": 25}, "added_cations_1e14_per_cm2": {"Ba": 5.44, "Ge": 1.81}, "method": "Learned potentials made this structure. NEP89 quenched the two films, and PET-MAD relaxed them, and then, with every mass set to 25 u, melted the middle of the stack at 5000 K, held it at 3200 K for 4.5 ps, cooled it to 1400 K in 9 ps and then to 100 K, and relaxed it. r²SCAN at 500 eV (PAW, Γ point, dipole correction) then relaxed it for up to 12 steps, towards 0.12 eV/Å. Atoms tagged 0 stayed where the potentials put them, and those tagged 2 moved as one body. The undoped stacks' and crystalline oxides' values were calculated beforehand in the DFT code, with the same PAW files. A threshold shift is the vacuum step of a blank, which is the same stack with a layer of HfO₂, less this stack's.", "check_against_measurements": "This method missed its check: for six elements, differences between mean shifts were 0.32 V off, where 0.25 was allowed and predicting no change gives 0.44. That supports a large change's direction, and not its size. The other quantities are unchecked. No measured shift was compared for Ba. No measured shift was compared for Ge.", "limits": "There is no silicon channel, gate metal or fixed charge, and the layer was put at the interface by hand. The potentials have no explicit long-range electrostatics. PET-MAD's energies favour large dipoles more than r²SCAN's do, so it probably exaggerates differences between layers. The slab's free faces can set its gap. The melt's height is fixed by an assumed volume for each oxide, which the added thickness mostly repeats.", "note": "This is one small glass. Its step scatters from glass to glass by 0.6 to 1.2 V, depending on the layer, so only the mean of many is a prediction. A state's shares are as the DFT code divides it among the atoms, and another division would give other shares.", "zero_of_the_shifts": "The blank only adds HfO₂ to HfO₂, which should shift nothing, yet its vacuum step lies 0.26 ± 0.05 V from that of the stack with no layer, for an unknown cause. So the zero of these shifts is unsure by about that much, and those from the blank were mostly more negative than the measured ones.", "threshold_shift_of_all_cells_V": {"mean": -1.152, "standard_error": 0.093, "cells": 126, "mean_from_the_stack_with_no_layer": -0.889}, "r2SCAN": {"vacuum_step_hafnia_less_silica_eV": -1.43, "slab_gap_eV": 3.936, "highest_filled_state_shares": {"O": 0.94, "Si": 0.02, "Hf": 0.0, "Ba": 0.04, "Ge": 0.0}, "lowest_empty_state_shares": {"O": 0.48, "Si": 0.01, "Hf": 0.44, "Ba": 0.02, "Ge": 0.05}, "threshold_shift_V": 0.007, "largest_force_left_eV_per_angstrom": 0.14, "dopants": {"Ba": {"effective_coordination_number": 5.67, "oxygen_bond_angstrom": 2.694, "share_of_its_oxygens_on_Si": 0.63, "share_of_its_oxygens_on_Hf": 0.41}, "Ge": {"effective_coordination_number": 3.91, "oxygen_bond_angstrom": 1.754, "share_of_its_oxygens_on_Si": 0.14, "share_of_its_oxygens_on_Hf": 0.71}}, "Si_O_Si_bridges": 42, "oxygens_on_one_Si": 12, "O_O_bonds": 0}, "structure_from_the_learned_potentials": {"cell_angstrom": [10.5, 10.5, 30.0], "elements": "O O Si O O O O O O Si Si O Si Si Si O O O Si O O O Si O O O Si Si O O Si O O O Si O Si O O Si O O O O O Si O Si O Si Si O O Si Si Si O O O O O Si O O O O Si Si O O O O Hf Hf O Hf O O Hf O Hf O O Hf Hf O Hf O Hf O O O O O O Hf O O O O O Hf O Hf O O Hf Hf O O Hf O O O O O O O O O Hf O O O O Hf O O Hf Hf Hf O O Hf O Hf Hf O O O O O Hf O O Ba O O O Ba O O Ge Ge O Ba Ba O Ba O Ba O", "tags": "100001000111110101000100000111101001000111011101100111001001000100101010111212121111222121222211111122111121212122212122121122121111222222221122111111111111111111", "positions_angstrom": [[5.168, 4.126, 10.437], [2.27, 1.735, 8.674], [4.449, 5.534, 6.477], [8.019, 7.15, 5.484], [8.524, 3.012, 6.708], [2.656, 4.117, 10.048], [5.318, 6.712, 5.736], [0.569, 9.319, 8.924], [6.514, 10.289, 7.974], [2.787, 0.772, 9.868], [3.04, 7.326, 12.062], [5.825, 8.718, 10.033], [0.749, 1.456, 15.084], [0.347, 0.911, 11.86], [6.81, 8.898, 8.792], [9.817, 1.701, 15.723], [5.598, 1.404, 6.111], [8.345, 8.999, 9.415], [6.651, 0.181, 6.376], [6.735, 7.722, 7.682], [9.37, 0.597, 8.128], [3.507, 3.324, 12.504], [8.494, 4.187, 7.821], [1.124, 5.967, 8.6], [9.398, 8.479, 7.175], [2.342, 7.92, 7.453], [1.857, 1.486, 7.086], [9.82, 3.685, 10.509], [3.924, 1.702, 10.561], [4.334, 7.546, 16.923], [8.106, 4.39, 12.941], [7.057, 4.287, 8.522], [4.185, 6.238, 12.572], [2.818, 5.676, 6.383], [5.484, 4.293, 8.866], [3.828, 5.052, 16.026], [4.62, 2.615, 6.609], [8.17, 0.663, 5.939], [8.886, 5.684, 7.405], [5.52, 8.987, 11.617], [1.831, 7.41, 13.083], [3.888, 8.711, 11.826], [1.88, 10.378, 6.854], [1.747, 0.449, 11.093], [1.875, 2.582, 15.286], [1.7, 5.417, 10.016], [4.791, 5.529, 8.072], [4.956, 6.172, 16.169], [5.862, 10.396, 12.231], [1.972, 9.331, 8.088], [1.638, 6.504, 7.133], [9.259, 5.296, 13.631], [10.469, 2.327, 11.108], [5.711, 6.457, 13.143], [9.27, 1.555, 6.804], [6.573, 7.714, 6.062], [0.34, 4.962, 10.813], [0.367, 1.914, 6.527], [4.869, 4.063, 5.877], [8.488, 4.026, 11.353], [4.868, 2.918, 8.211], [9.285, 6.987, 6.523], [3.149, 9.836, 9.08], [6.318, 7.795, 12.427], [9.59, 3.572, 8.849], [6.321, 9.27, 5.59], [3.812, 3.334, 10.95], [9.541, 9.507, 8.431], [9.694, 10.335, 11.917], [3.066, 2.214, 6.289], [2.435, 6.702, 10.669], [0.346, 6.641, 6.131], [4.793, 4.222, 20.368], [6.675, 1.75, 19.303], [10.218, 0.548, 20.845], [3.101, 0.772, 22.979], [8.03, 7.975, 19.545], [8.35, 9.863, 22.5], [4.721, 9.812, 20.405], [6.599, 7.458, 24.513], [10.043, 1.981, 19.21], [4.657, 5.682, 18.958], [10.013, 5.799, 20.778], [5.389, 9.333, 17.067], [10.1, 6.019, 22.99], [3.096, 4.645, 24.464], [8.354, 3.355, 24.086], [6.58, 5.693, 20.737], [4.852, 8.606, 24.084], [2.168, 8.908, 18.292], [1.352, 7.135, 22.698], [4.849, 1.89, 22.693], [4.851, 7.138, 22.695], [3.098, 9.896, 24.447], [5.328, 3.063, 18.726], [8.6, 9.673, 20.39], [5.22, 8.203, 19.279], [10.062, 3.227, 20.775], [10.407, 8.579, 20.181], [3.045, 8.513, 20.616], [10.099, 7.458, 24.513], [3.101, 6.018, 22.99], [3.146, 0.546, 20.795], [1.31, 4.504, 20.292], [5.182, 10.449, 15.579], [6.643, 3.056, 20.852], [6.6, 6.022, 22.987], [9.885, 6.946, 18.997], [10.104, 2.205, 24.507], [5.241, 0.255, 18.591], [8.351, 8.609, 24.085], [3.035, 5.847, 20.865], [8.356, 4.614, 22.507], [1.355, 1.889, 22.688], [1.346, 9.861, 22.5], [6.596, 0.226, 20.833], [6.603, 9.901, 24.456], [1.353, 6.194, 18.907], [4.856, 9.862, 22.501], [10.105, 4.647, 24.464], [1.502, 9.861, 20.331], [3.101, 2.202, 24.513], [7.201, 8.533, 17.025], [1.476, 0.047, 15.786], [4.846, 4.611, 22.508], [4.85, 3.354, 24.088], [8.351, 5.543, 18.837], [6.601, 4.648, 24.458], [3.201, 7.088, 19.183], [6.558, 6.624, 18.828], [8.305, 4.329, 20.453], [2.989, 3.393, 20.195], [8.349, 7.138, 22.696], [10.102, 0.77, 22.98], [6.6, 2.208, 24.509], [1.351, 8.605, 24.084], [6.6, 0.772, 22.981], [3.103, 7.455, 24.516], [10.1, 9.899, 24.455], [8.352, 1.889, 22.693], [5.541, 6.716, 14.728], [0.751, 3.453, 18.571], [1.353, 3.354, 24.086], [1.351, 4.61, 22.505], [8.936, 8.753, 14.714], [3.126, 2.836, 17.491], [6.34, 5.783, 16.982], [0.814, 1.176, 13.437], [1.042, 0.619, 18.602], [3.719, 0.789, 13.445], [6.71, 5.271, 12.8], [8.408, 0.511, 18.958], [1.035, 9.865, 17.322], [8.831, 8.242, 16.319], [7.778, 3.113, 13.852], [8.633, 4.23, 16.152], [2.124, 4.829, 14.03], [9.976, 9.09, 17.473], [9.778, 7.695, 12.49], [8.285, 2.964, 18.788], [7.864, 0.576, 13.825], [9.46, 6.716, 16.916]]}, "structure_after_r2SCAN": {"cell_angstrom": [10.5, 10.5, 30.0], "elements": "O O Si O O O O O O Si Si O Si Si Si O O O Si O O O Si O O O Si Si O O Si O O O Si O Si O O Si O O O O O Si O Si O Si Si O O Si Si Si O O O O O Si O O O O Si Si O O O O Hf Hf O Hf O O Hf O Hf O O Hf Hf O Hf O Hf O O O O O O Hf O O O O O Hf O Hf O O Hf Hf O O Hf O O O O O O O O O Hf O O O O Hf O O Hf Hf Hf O O Hf O Hf Hf O O O O O Hf O O Ba O O O Ba O O Ge Ge O Ba Ba O Ba O Ba O", "tags": "100001000111110101000100000111101001000111011101100111001001000100101010111212121111222121222211111122111121212122212122121122121111222222221122111111111111111111", "positions_angstrom": [[5.178, 4.137, 10.431], [2.27, 1.735, 8.674], [4.449, 5.534, 6.477], [8.019, 7.15, 5.484], [8.524, 3.012, 6.708], [2.664, 4.142, 10.053], [5.318, 6.712, 5.736], [0.569, 9.319, 8.924], [6.514, 10.289, 7.974], [2.811, 0.781, 9.862], [3.079, 7.294, 12.064], [5.754, 8.676, 9.947], [1.059, 1.463, 15.027], [0.373, 0.958, 11.826], [6.81, 8.898, 8.792], [10.431, 1.797, 16.13], [5.598, 1.404, 6.111], [8.34, 9.0, 9.418], [6.651, 0.181, 6.376], [6.735, 7.722, 7.682], [9.37, 0.597, 8.128], [3.554, 3.318, 12.488], [8.494, 4.187, 7.821], [1.124, 5.967, 8.6], [9.398, 8.479, 7.175], [2.342, 7.92, 7.453], [1.857, 1.486, 7.086], [9.843, 3.688, 10.476], [3.96, 1.719, 10.524], [4.684, 7.474, 16.718], [8.12, 4.366, 12.831], [7.057, 4.287, 8.522], [4.231, 6.176, 12.46], [2.818, 5.676, 6.383], [5.484, 4.293, 8.866], [4.32, 4.906, 15.898], [4.62, 2.615, 6.609], [8.17, 0.663, 5.939], [8.886, 5.684, 7.405], [5.557, 8.906, 11.54], [1.942, 7.361, 13.16], [3.938, 8.67, 11.832], [1.88, 10.378, 6.854], [1.817, 0.491, 11.142], [2.325, 2.439, 15.039], [1.696, 5.43, 10.02], [4.791, 5.529, 8.072], [5.352, 6.113, 15.982], [5.957, 10.314, 12.114], [1.972, 9.331, 8.088], [1.638, 6.504, 7.133], [9.175, 5.423, 13.436], [10.545, 2.357, 11.05], [5.78, 6.37, 12.968], [9.27, 1.555, 6.804], [6.573, 7.714, 6.062], [0.328, 4.982, 10.795], [0.367, 1.914, 6.527], [4.869, 4.063, 5.877], [8.473, 3.976, 11.259], [4.868, 2.918, 8.211], [9.285, 6.987, 6.523], [3.149, 9.836, 9.08], [6.406, 7.67, 12.211], [9.59, 3.572, 8.849], [6.321, 9.27, 5.59], [3.827, 3.348, 10.936], [9.541, 9.507, 8.431], [9.755, 10.351, 11.756], [3.066, 2.214, 6.289], [2.376, 6.741, 10.684], [0.346, 6.641, 6.131], [5.357, 4.244, 19.944], [7.237, 1.782, 18.882], [10.775, 0.594, 20.366], [3.676, 0.793, 22.537], [8.61, 8.013, 19.164], [8.926, 9.885, 22.058], [5.271, 9.847, 20.0], [7.175, 7.48, 24.071], [10.605, 2.029, 18.492], [5.248, 5.741, 18.611], [10.591, 5.814, 20.35], [5.789, 9.286, 16.755], [10.676, 6.041, 22.548], [3.672, 4.666, 24.022], [8.929, 3.376, 23.644], [7.171, 5.72, 20.347], [5.427, 8.628, 23.642], [2.726, 8.908, 17.874], [1.927, 7.157, 22.256], [5.424, 1.911, 22.251], [5.426, 7.159, 22.253], [3.674, 9.917, 24.005], [5.917, 3.123, 18.293], [9.183, 9.748, 19.943], [5.799, 8.26, 18.885], [10.641, 3.236, 20.179], [10.984, 8.602, 19.781], [3.606, 8.551, 20.188], [10.674, 7.479, 24.071], [3.676, 6.04, 22.548], [3.703, 0.585, 20.361], [1.876, 4.496, 19.81], [5.477, 10.434, 15.305], [7.221, 3.064, 20.436], [7.175, 6.043, 22.545], [10.443, 6.987, 18.598], [10.68, 2.226, 24.065], [5.721, 0.3, 18.185], [8.926, 8.63, 23.643], [3.574, 5.848, 20.436], [8.931, 4.635, 22.065], [1.93, 1.91, 22.246], [1.921, 9.882, 22.058], [7.168, 0.257, 20.399], [7.178, 9.922, 24.014], [1.892, 6.221, 18.458], [5.431, 9.883, 22.059], [10.681, 4.669, 24.022], [2.047, 9.898, 19.924], [3.676, 2.223, 24.071], [7.628, 8.549, 16.687], [1.755, -0.061, 15.372], [5.421, 4.633, 22.066], [5.425, 3.376, 23.646], [8.91, 5.576, 18.434], [7.176, 4.669, 24.016], [3.733, 7.105, 18.766], [7.134, 6.68, 18.495], [8.901, 4.318, 20.02], [3.57, 3.395, 19.768], [8.924, 7.16, 22.254], [10.678, 0.791, 22.538], [7.176, 2.229, 24.067], [1.926, 8.626, 23.643], [7.176, 0.794, 22.54], [3.678, 7.477, 24.074], [10.675, 9.92, 24.013], [8.927, 1.91, 22.252], [5.707, 6.764, 14.523], [1.416, 3.487, 18.058], [1.929, 3.375, 23.644], [1.926, 4.631, 22.063], [9.308, 8.908, 14.431], [3.751, 2.498, 17.213], [6.834, 5.854, 16.637], [0.622, 1.308, 13.44], [1.627, 0.604, 18.164], [3.832, 0.778, 13.315], [6.632, 5.062, 12.703], [8.923, 0.532, 18.48], [1.522, 9.79, 16.959], [9.267, 8.288, 15.997], [8.005, 3.072, 13.773], [8.907, 4.334, 15.922], [2.421, 4.863, 14.183], [10.458, 9.048, 17.186], [9.965, 7.669, 12.273], [8.791, 3.013, 18.321], [7.921, 0.527, 13.58], [9.934, 6.751, 16.492]]}, "run_times": ["melt and quench of 2 cells with the learned potential PET-MAD, 64 runs (162 atoms): 2,371 to 5,927 s each on 4 vCPUs (AMD EPYC, Intel Xeon).", "r²SCAN relaxation, 126 runs (162 atoms): 121 to 983 s each on 16 vCPUs (AMD EPYC, Intel Xeon).", "HSE06 single point, 4 runs (162 atoms): 377 to 1,024 s each on 16 vCPUs (AMD EPYC, Intel Xeon).", "r²SCAN relaxation (162 atoms): 635 s on 16 vCPUs (AMD EPYC)."]}